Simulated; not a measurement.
{"formula": "Li8NbO6", "space_group": "P-1", "property": "magnetic ground state among collinear orders", "method": {"name": "r²SCAN", "program": "dft", "known_error": "On insulators without a U in our tests, it told rightly whether a magnet has a net moment or is an antiferromagnet in 124 of 135, missed measured ordered moments by 0.4 μB on average, and gave an order to 9 of 22 that really have none. Its competing phases and elements may have used one too. Put on one zero, their energies agreed within 0.13 meV per atom in nine of ten, but about one magnetic run in fifty ended in another state."}, "notes": ["The moments are spins alone, and a site's is that within a sphere whose radius is about 0.4 of its atom's shortest bond. That holds only a third to three quarters of a 4d or 5d ion's spin."], "caution": "Some of these results are doubtful; see the notes after them.", "structure": {"cell": {"a": 5.331, "b": 5.453, "c": 5.923, "alpha": 91.2, "beta": 115.75, "gamma": 119.01}, "sites": [["Li", "2i", 0.1286, 0.2356, 0.6372], ["Li", "2i", 0.2632, 0.4962, 0.3672], ["Li", "2i", 0.2994, 0.6317, 0.9748], ["Li", "2i", 0.4115, 0.8973, 0.646], ["Nb", "1a", 0, 0, 0], ["O", "2i", 0.1297, 0.9055, 0.7539], ["O", "2i", 0.1565, 0.7626, 0.2436], ["O", "2i", 0.4812, 0.391, 0.2404]], "relaxed_in": "r²SCAN", "starting_structure": "a calculated one from the Open Quantum Materials Database"}, "values": {"magnetic_order": "antiferromagnetic", "kind_of_order_is_decided_in_this_method": true, "net_moment_μB_per_formula_unit": 0.0, "site_moments_μB": {"Nb": [0.46, -0.46]}, "list_of_orders_from_another_structure_or_filling": [{"order": "spins opposed in 2/3 of the Nb–Nb pairs at 5.41 Å and 1/3 at 5.98 Å", "energy_meV_per_magnetic_atom": -65}, {"order": "the ground state's order (spins opposed in 2/3 of the Nb–Nb pairs at 5.41 Å and 2/3 at 5.98 Å)", "energy_meV_per_magnetic_atom": -64}, {"order": "parallel spins", "energy_meV_per_magnetic_atom": 0}, {"order": "spins opposed in none of the Nb–Nb pairs at 5.41 Å and all at 5.98 Å", "energy_meV_per_magnetic_atom": 4.2}]}, "ground_state": {"method": "r²SCAN", "program": "dft", "energy_above_hull_meV_per_atom": 57}, "notes_on_the_results": {"notes": ["By their coarse meshes of k-points, the list's energies can be several meV off.", "The crystal's relaxation began in space group R-3 with 15 atoms in the primitive cell, and didn't keep that symmetry.", "Spins are opposed in all of the Nb–Nb pairs at 5.33 Å and in all at 5.45 Å. The spins form alternating (−1 1 1) layers, 3.9 Å apart.", "This is the lowest state found from seven collinear starts. The list's distances and energies, per Nb, are from rougher runs with fewer k-points, on the structure to which parallel spins first relaxed. With the two compared states relaxed and with the full k-points, this state lies 2.0 meV per Nb below parallel spins. The order that is lowest in the list ends 0.6 meV per Nb above this one. The list leaves out the state without moments, which lies at +243. In the list, the states at 0 and +4.2 are metals.", "The starting structure's symmetry leaves electrons in a partly filled degenerate level, which this order's lower symmetry splits. Parallel spins weren't found with the same distortion, so the small difference between the two may hold more than a coupling of the spins.", "The list is from before parallel spins gained 132 meV per Nb, so its differences hold much of that gain, and aren't couplings of the spins.", "Without a U, the gap in r²SCAN of a compound with moments on an open d shell can be several times too narrow."]}}